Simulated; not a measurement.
{"formula": "Ba2PdAuBi2", "space_group": "P-6m2", "property": "plasma frequency and Fermi velocity", "method": {"name": "r²SCAN+rVV10", "program": "The DFT code and BoltzTraP2 26.3.1", "known_error": "In our tests on 28 metals, its plasma frequencies missed the measured ones by 13% in the median and were mostly too high, most of all in the magnets Fe and FeSn, at 1.7 and 2.6 times the measured."}, "notes": ["BoltzTraP2 interpolated the bands from 600 irreducible k-points. The sums over the Fermi surface are at 300 K, without spin–orbit coupling. The plasma frequency is Drude's, unscreened. All electrons are taken to have one mean free path λ, which isn't calculated. Correlations that make electrons heavier are left out."], "values": {"plasma_frequency_eV": 2.91, "rms_fermi_velocity_1e5_m_per_s": 6.6, "resistivity_times_mean_free_path_1e-16_ohm_m2": 39.2, "lowest_plasma_frequency_eV": 0.26, "highest_plasma_frequency_eV": 3.56, "resistivity_times_mean_free_path_along_best_axis_1e-16_ohm_m2": 26.3, "resistivity_times_mean_free_path_along_worst_axis_1e-16_ohm_m2": null}, "structure": {"cell": {"a": 4.789, "c": 9.634}, "sites": [["Ba", "2g", 0, 0, 0.2429], ["Pd", "1c", "1/3", "2/3", 0], ["Au", "1f", "2/3", "1/3", 0.5], ["Bi", "1d", "1/3", "2/3", 0.5], ["Bi", "1e", "2/3", "1/3", 0]], "relaxed_in": "r²SCAN+rVV10", "starting_structure": "a calculated one from the Open Quantum Materials Database"}, "ground_state": {"method": "r²SCAN+rVV10", "program": "dft", "energy_above_hull_meV_per_atom": 0, "magnetic_order": "none"}, "notes_on_the_results": {"notes": ["The plasma frequency is 3.56 eV in the ab plane and 0.26 along c, with a root mean square of 2.91. On their own k-mesh, these sums have 0.24 states per eV and atom at the Fermi level.", "The resistivity times λ is 26.3 × 10⁻¹⁶ Ω m² in the ab plane and 3500 along c, with a harmonic mean of 39.2. A product of over 999 isn't given as a value, since it is only rough, and the k-mesh's noise can make it far too low.", "The remaining notes are on the crystal's structure and ground state.", "Spin–orbit coupling takes the ground state's density of states at the Fermi level from 0.25 to 0.40 per eV per atom."]}, "run_times": {"this_property": ["r²SCAN+rVV10 single point with band energies, 2 runs (6 atoms, 256 k-points): 23 s (bands at 42 k-points) and 37 s (bands at 96 k-points) on 4 vCPUs (AMD EPYC).", "r²SCAN+rVV10 single point with band energies, 5 runs (6 atoms, 256 k-points): from 13 s (bands at 240 k-points) to 21 s (bands at 600 k-points) on 16 vCPUs (AMD EPYC), summing to 86 s.", "BoltzTraP2, band interpolation and Boltzmann transport, 4 runs (6 atoms, 4 bands): from 3 s (42 irreducible k-points) to 5 s (600 irreducible k-points) on 4 vCPUs (AMD EPYC), summing to 16 s.", "Together these used 28 vCPU-minutes."]}}